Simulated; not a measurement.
{"formula": "MgIrSb", "space_group": "Pnma", "property": "orbital make-up of the electronic states", "method": {"name": "r²SCAN, with Löwdin's projections of the states", "program": "our DFT code", "known_error": "In our tests on 61 crystals, our DFT code and VASP agreed within 0.05 eV on a centre and 1 point on a share nine times in ten, but another choice of orbitals often changes a share by 10 to 60% of itself, and typically moves a centre by 0.1 eV, or by 0.3 for an early metal's d and 0.7 for a metal's p."}, "notes": ["Our DFT code projects the states on free atoms' orbitals, made orthogonal by Löwdin's method, and our own script averages over energy, so counts and shares are approximate.", "A shell's centre is the mean energy of the middle 80% of its filled states, over all its element's atoms, and its marks are the means around their 10% and 90% points. Its count includes its share of the bonds, so a formally empty shell has one too.", "Energies are from the Fermi level, and states are counted down to −12 eV, or −17 for Sb 5s and Sb 5p. A shell may have gaps between its marks, so its centre is a mean and needn't be a level. Weight in a distant band can pull a mark far out, and the centre too.", "Densities of states are of both spins, and are converged to about 5%, except beside narrow peaks and in dips. Those at the Fermi level are averaged over about 0.1 eV, so beside a steep edge they take in its tail.", "The rest of the states lies in shells that aren't named, such as most elements' outer s, or in no orbital, as between the atoms. Most metals' empty p shells aren't projected on, so their neighbours' counts and shares take in part of that weight.", "These states are calculated without spin–orbit coupling, which would split Ir 5d and Sb 5p."], "caution": "The crystal's structure or ground state is in some doubt; see the notes after the results.", "structure": {"cell": {"a": 6.778, "b": 4.078, "c": 8.297}, "sites": [["Mg", "4c", 0.0231, 0.25, 0.1691], ["Ir", "4c", 0.2864, 0.25, 0.8665], ["Sb", "4c", 0.1722, 0.25, 0.5656]], "relaxed_in": "r²SCAN", "starting_structure": "a calculated one from the Alexandria database"}, "values": {"filled_shells": {"Ir 5d": {"electrons_per_atom": 8.4, "centre_eV": -2.86, "lower_mark_eV": -5.1, "upper_mark_eV": -1.2}, "Sb 5s": {"electrons_per_atom": 1.6, "centre_eV": -10.52, "lower_mark_eV": -12.1, "upper_mark_eV": -5.0}, "Sb 5p": {"electrons_per_atom": 3.6, "centre_eV": -4.5, "lower_mark_eV": -6.8, "upper_mark_eV": -1.0}}, "states_at_the_fermi_level_per_eV_per_atom": 0.39, "mean_states_per_eV_per_atom_in_ranges_from_the_fermi_level": {"−1.5 to 0 eV": 0.49, "−0.3 to 0 eV": 0.4, "0 to 0.3 eV": 0.32, "0 to 1.5 eV": 0.34}, "shares_at_the_fermi_level_percent": {"Ir 5d": 41, "Sb 5p": 33, "Sb 5s": 4, "the rest": 22}, "states_at_the_fermi_level_per_eV_per_atom_of_its_element": {"Ir 5d": 0.49, "Sb 5s": 0.052, "Sb 5p": 0.39}}, "ground_state": {"method": "r²SCAN", "program": "our DFT code", "energy_above_hull_meV_per_atom": 89, "magnetic_order": "none"}, "notes_on_the_results": {"notes": ["Within 1.5 eV of the Fermi level the density of states, per eV and atom and averaged over about 0.1 eV, is highest (0.60) at −1.40 eV. Within 1.5 eV of the Fermi level it is lowest (0.26) at +0.30 eV.", "The remaining notes are on the crystal's structure and ground state.", "The crystal lies 89 meV per atom above another structure of this formula, one from our own calculations in space group Fm-3m."]}, "run_times": {"this_property": ["Our DFT code, r²SCAN single point with density of states (12 atoms, 270 k-points, 1,280-point k-mesh for the density of states): 52 s on 16 vCPUs (Intel Xeon)."]}}